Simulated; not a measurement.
{"formula": "Ca4Mg3H14", "space_group": "P-62m", "property": "Pockels effect", "method": {"name": "r²SCAN perturbation theory for χ⁽²⁾, the Raman tensors, the Born charges and the vibrations at Γ, in a clamped cell at 0 K and at low optical frequency", "program": "The DFT code, with our own scripts for combining those by Veithen, Gonze and Ghosez's formula", "known_error": "In our tests on ten bulk crystals with gaps over 1.5 eV in r²SCAN, a main entry was typically 16% from the measured one and 0.6 to 1.3 times it, but three or four times off against films of AlN and GaN, and other entries were rougher."}, "notes": ["r is in Voigt's notation, with x along a and z along c. Symmetry gives the entries that aren't listed, and all change sign in the inverted crystal.", "Each largest value is over all polarisations of the light and directions of the field. The field's sense, which isn't given, is the one that makes r positive, and its parts' signs follow that.", "A field E changes the refractive index n by −n³rE/2.", "The remaining notes are on the crystal's structure and ground state.", "The gap in r²SCAN is typically 20 to 30% too narrow, by our tests."], "structure": {"cell": {"a": 6.208, "c": 6.859}, "sites": [["Ca", "2c", "1/3", "2/3", 0], ["Ca", "2e", 0, 0, 0.2334], ["Mg", "3g", 0.4419, 0, 0.5], ["H", "2d", "1/3", "2/3", 0.5], ["H", "3f", 0.7372, 0, 0], ["H", "3g", 0.7691, 0, 0.5], ["H", "6i", 0.3883, 0, 0.2247]], "relaxed_in": "r²SCAN", "starting_structure": "a calculated one from the Materials Project"}, "values": {"largest_r_pm_per_V": 0.58, "largest_n3r_pm_per_V": 4.81, "largest_n3r_over_the_permittivity_along_the_field_pm_per_V": 0.34, "of_the_largest_r": {"light_polarised": "along a", "field": "along a", "electrons_part_pm_per_V": 0.16, "ions_part_pm_per_V": 0.42, "clamped_permittivity_along_the_field": 14.2, "vibrations_that_give_most": [{"frequency_cm-1": 557, "part_pm_per_V": 0.32, "kinetic_energy": "92% on H"}, {"frequency_cm-1": 235, "part_pm_per_V": -0.18, "kinetic_energy": "80% on Mg and 13% on Ca"}, {"frequency_cm-1": 1016, "part_pm_per_V": 0.17, "kinetic_energy": "99% on H"}]}, "r_pm_per_V": {"r11": 0.58}, "electrons_parts_pm_per_V": {"r11": 0.16}, "ions_parts_pm_per_V": {"r11": 0.42}, "refractive_indices_for_light_polarised": {"across c": 2.026, "along c": 1.963}}, "ground_state": {"method": "r²SCAN", "program": "dft", "energy_above_hull_meV_per_atom": 1, "magnetic_order": "none"}, "notes_on_the_results": {"notes": ["The electrons' response keeps r²SCAN's own gap, which is about 3.8 eV on its k-mesh, though a mesh can miss the band edges. The cell is clamped, as above its acoustic resonances, so the part that a piezoelectric strain adds is left out.", "The product n³r is largest for about the same light and field as r.", "The ratio of n³r to the clamped permittivity along the field is largest for about the same light and field as r."]}, "run_times": {"this_property": ["r²SCAN DFPT Raman tensors and χ⁽²⁾ with their ground state (21 atoms, 3×3×3 k-mesh, 4×4×4 k-mesh for the density and further k-points of its own for the field's response): 94 s on 16 vCPUs (Intel Xeon).", "r²SCAN DFPT Γ-point phonons, permittivity and Born charges with their ground state (21 atoms, 4×4×4 k-mesh, further k-points of its own for the field's response): 32 s on 16 vCPUs (AMD EPYC).", "Together these used 34 vCPU-minutes."]}}